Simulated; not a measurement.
{"formula": "RbCdPuBr6", "space_group": "P-31c", "property": "electric field gradients and quadrupole couplings", "method": {"name": "r²SCAN+U (U = 1 eV on Pu)", "program": "dft", "known_error": "In our tests on 74 crystals, none a known magnet or with a U, 83 quadrupole couplings lay typically 10% from the measured ones, but small ones can be far off, and in four salts with nearly degenerate d orbitals Fe's Mössbauer splittings were mostly 1.6 to 3 times too large."}, "notes": ["The gradients are for atoms at rest. Vzz is the tensor's principal value of largest size. A coupling is the size of eQVzz/h, for the isotope's tabulated quadrupole moment Q (Stone, IAEA, INDC(NDS)-0833, 2021).", "Spin–orbit coupling is left out, which can move the gradients at and beside Pu. In our tests it moved some heavy elements' by next to nothing, and Bi's in Bi₂Se₃ by over half.", "The remaining notes are on the crystal's structure and ground state.", "With spin–orbit coupling a gap in r²SCAN+U is usually too narrow, so it needn't be nearer the real one than the gap without.", "r²SCAN+U can choose the wrong magnetic order, or give one to a crystal that really has none."], "caution": "Some of these results are doubtful; see the notes after them.", "structure": {"cell": {"a": 7.36, "c": 15.017}, "sites": [["Rb", "2b", 0, 0, 0], ["Cd", "2c", "1/3", "2/3", 0.25], ["Pu", "2d", "2/3", "1/3", 0.25], ["Br", "12i", 0.0104, 0.3744, 0.1416]], "relaxed_in": "r²SCAN+U (U = 1 eV on Pu)", "starting_structure": "a calculated one from the Alexandria database"}, "values": {"sites": {"Rb": {"Vzz_1e21_V_per_m2": -1.2, "asymmetry": 0.2, "isotope": "87Rb", "quadrupole_coupling_size_MHz": 3.87, "highest_NQR_line_MHz": 1.95}, "Cd": {"Vzz_1e21_V_per_m2": -0.46, "asymmetry": 0.83}, "Pu": {"Vzz_1e21_V_per_m2": null}, "Br": {"Vzz_1e21_V_per_m2": -12.7, "asymmetry": 0.58, "isotope": "79Br", "quadrupole_coupling_size_MHz": 94.7, "highest_NQR_line_MHz": 49.9}}}, "ground_state": {"method": "r²SCAN+U", "program": "dft", "energy_above_hull_meV_per_atom": 23, "magnetic_order": "ferromagnetic", "kind_of_order_is_decided_in_this_method": false}, "notes_on_the_results": {"notes": ["In 10²¹ V/m², Vzz comes out as +7.64 (asymmetry 0.40) at Pu. That isn't given as a value, since the f shell may be partly filled, and this calculation can't be relied on for which of its orbitals are filled.", "By Löwdin's projections, Br's p orbital along the axis of Vzz holds 1.90 electrons, and the two across it 1.81 each on average. These counts move charge from anions to cations, so they compare only between sites with like neighbours, and to about 0.03 electron. In our tests an imbalance of under 0.2 electron followed the gradient poorly.", "The gradients are those of the magnetic state, whose order, uneven filling of the orbitals or slight distortion can give a site a gradient or an asymmetry that the structure's symmetry forbids. Where it makes a site's atoms differ, the largest is given. Vzz runs from −12.7 to −11.5 at Br. An NQR line leaves out the hyperfine field of that order, which would split it.", "Where the asymmetry is near 1, Vzz's sign and axis say little.", "The remaining notes are on the crystal's structure and ground state.", "The ground state's moments on plutonium are the spins alone, without the orbital moments that spin–orbit coupling brings. The real moments on plutonium, and their order, may be quite different, or they may vanish.", "The magnetic order is undecided, since the lowest states are too close to rank with confidence. The spins lie 7.4 Å or more apart and hardly couple, so they would be paramagnetic at all but the lowest temperatures.", "An order of the f orbitals shifts atoms by up to 0.03 Å, which is averaged out in the structure that is given.", "The electrons with a U may settle in several states, and this is the lowest that a search found in this cell."]}, "run_times": {"this_property": ["r²SCAN+U single point with electric field gradients (18 atoms, 60 k-points, spin-polarised): 83 s on 16 vCPUs (Intel Xeon).", "r²SCAN+U single point (18 atoms, 60 k-points, spin-polarised): 1.9 min on 16 vCPUs (Intel Xeon).", "Together these used 52 vCPU-minutes."]}}